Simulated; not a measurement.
{"title": "On SrF₂(111), one Sr atom takes 2 PEt₃", "sort": "ligand addition", "process": "A model of a step in thermal atomic layer etching. Materials and reagents are varied systematically, so this pair needn't be a known or workable etch.", "surface": "SrF₂(111). The reacting atom is one of the top Sr atoms, chosen for its low coordination. It starts with 7 F as neighbours, of which no F is terminal.", "notation": "Each energy is that of its equation's right side less the left, so it's negative where energy is released. What isn't in square brackets is a gas. PEt₃ is triethylphosphine.", "series": [{"series": "On fluorides and fluorinated surfaces, a metal atom takes 2 PEt₃", "what_changes": "the surface", "here": "SrF₂(111)"}, {"series": "On the (111) face of a fluorite difluoride, a metal atom takes 2 PEt₃", "what_changes": "the compound", "here": "SrF₂"}, {"series": "On SrF₂(111), one Sr atom takes 2 of a neutral base", "what_changes": "the ligand", "here": "PEt₃"}, {"series": "On SrF₂(111), one Sr atom takes one PEt₃ after another", "what_changes": "their number", "here": 2}], "method": {"slab": "The slab was cut from the crystal, at r²SCAN+rVV10's lattice, as a stoichiometric and nonpolar one whose ending the learned potential PET-MAD chose. Both its sides were relaxed in r²SCAN+rVV10 before its lowest atoms were held. For this record DFT relaxed all but the 18 held atoms of the slab's 81 (Sr₂₇F₅₄), in a periodic cell of 12.23 by 12.23 Å at 60° (1.29 nm²) that is 27.5 Å high.", "dft": "Plane-wave PAW DFT in our DFT code, with a cutoff of 570 eV (around which the plane waves fade out), the Γ point alone, Gaussian smearing of 0.02 eV and a dipole correction. Each gas is one molecule in a box, at the same cutoff. Structures were converged on r²SCAN+rVV10's own forces, to 0.03 eV/Å unless a doubt says otherwise, by our optimiser, in which a learned potential only chooses the next point. Each energy is then a single point with a search for lower electronic states, magnetic ones included. The values in HSE06-D3(BJ), rev-vdW-DF2, RPBE and ωB97M-V are such single points on r²SCAN+rVV10's structures, and not those methods' own minima or saddles. RPBE has no dispersion term, so can put a state that dispersion binds, as it does a large adsorbed molecule, far too high.", "search": "Each changed surface was searched with the potential PET-MAD-S 1.6, learned from r²SCAN without spin, with D3(BJ) added, in 144 to 480 relaxations from random starts, short hot dynamics, ligands placed anew and hops of anions. Only forms in which every ligand is whole and bonded to the reacting atom, and no other metal atom has moved by over 1.6 Å, were counted. Those counts include a deeper search, from new starts and with more moves of anions, for the surface without its Sr atom and 2 F. The vacancy was also searched without the limit on moves, which gained 0.1 eV at most. Molecules' shapes and spins were searched with the learned potential OrbMol-v2. DFT relaxed the lowest one or few of each, and its own lowest is given. A lower form may exist.", "crystal": "The bulk crystal is SrF₂ in the space group Fm-3m, relaxed in r²SCAN+rVV10, with a 6×6×6 mesh of k-points."}, "known_errors": ["This sort of step hasn't been checked against measurements on surfaces.", "A search with twice the effort and another seed led DFT to a form of one of the changed surfaces over 0.1 eV lower in 11 of 46 repeated cases (by up to 1.33 eV). Those repeats were made without any deeper search. On halides, slabs with 1.5 to 2.1 times the atoms changed 12 cases' energies by 0.076 eV on average (2.1% of their mean size), and by at most 0.22. VASP, on the same structures and where it found the same total moments, changed 26 cases' energies by 0.035 eV on average (1.3% of their mean size), and by at most 0.18. A finer k-mesh changed 24 cases' energies by 0.007 eV on average (0.2% of their mean size), and by at most 0.08.", "With two or more ligands on the atom, one search alone can miss a far lower form. ", "Molecules and crystals passed our check of the changes between like cases, against measured or tabulated enthalpies, which include the vibrations that these energies lack. r²SCAN+rVV10's mean errors, with their shares of the enthalpies' mean size, were 0.17 eV (5%) for 19 sublimations of halides, 0.10 eV (9%) for 13 gaseous dimers and adducts, 0.31 eV (33%) for 9 gas reactions that each exchange two to four F for Cl (half of it from InF₃ alone) and 0.33 eV (35%) for 4 reactions that form gaseous acetylacetonates. In the first two groups its values mostly lie above the enthalpies. On r²SCAN+rVV10's structures the four shares were 4, 8, 50 and 52% in HSE06-D3(BJ); 11, 10, 39 and 46% in rev-vdW-DF2; 43, 42, 41 and 53% in RPBE; 4, 5, 35 and 24% in ωB97M-V.", "Energies are electronic ones, extrapolated to no smearing, with no zero-point, thermal or entropy terms and no spin–orbit coupling. They hold for this slab and coverage, and the slab's size wasn't varied for this case.", "These are differences between minima. No barrier was calculated, nor any decomposition of the ligands, and each gas is the one written molecule, though some would condense or form larger ones."], "values": [{"quantity": "energy for the atom to leave as its plain halide", "definition": "[the starting surface] → [the surface without its Sr atom and 2 F] + SrF₂", "eV": {"r²SCAN+rVV10": 6.8, "HSE06-D3(BJ)": 6.65, "rev-vdW-DF2": 6.22, "RPBE": 5.05, "ωB97M-V": 6.88}, "agreement": "The 4 methods with dispersion agree on the sign, and span 0.66 eV, or 10% of r²SCAN+rVV10's value. RPBE, without dispersion, has the same sign as r²SCAN+rVV10."}, {"quantity": "energy of the whole removal from this site", "definition": "[the starting surface] + 2 PEt₃ → [the surface without its Sr atom and 2 F] + SrF₂(PEt₃)₂", "eV": {"r²SCAN+rVV10": 5.2, "HSE06-D3(BJ)": 4.99, "rev-vdW-DF2": 4.78, "RPBE": 4.24, "ωB97M-V": 5.31}, "agreement": "The 4 methods with dispersion agree on the sign, and span 0.53 eV, or 10% of r²SCAN+rVV10's value. RPBE, without dispersion, has the same sign as r²SCAN+rVV10."}, {"quantity": "energy of the whole removal from the bulk crystal", "definition": "[one Sr atom's share of the bulk crystal] + 2 PEt₃ → SrF₂(PEt₃)₂", "eV": {"r²SCAN+rVV10": 3.04, "HSE06-D3(BJ)": 2.92, "rev-vdW-DF2": 2.76, "RPBE": 2.48, "ωB97M-V": 3.07}, "agreement": "The 4 methods with dispersion agree on the sign, and span 0.31 eV, or 10% of r²SCAN+rVV10's value. RPBE, without dispersion, has the same sign as r²SCAN+rVV10."}], "notes": ["In 144 relaxations, from the site as it was prepared, the potential found no minimum for the Sr atom with 2 PEt₃ on it, or for a state on the way to it. Most often a ligand was no longer bonded to the reacting atom. So the values that need it aren't given."], "states": {"about": "All of these are r²SCAN+rVV10's, unless a key names another method. An atom's number is its place in the cell, and a bonded neighbour is any atom within about 1.3 times the sum of the covalent radii. A slab's gap and edges are those of the whole thin slab at its k-points, surface states and underside included, so they aren't the material's own. Where a molecule has no bound empty level, its LUMO is a state of its box. The dipole is the whole cell's, and is positive where its positive end is on top. Numbers differ from state to state. Positions are those of the reacting atom, its ligands and their bonded neighbours, or of the atoms around a vacancy, with the vacuum along +z.", "each": [{"state": "the starting surface", "formula": "Sr₂₇F₅₄", "bonded_neighbours_Å": {"Sr21": "F45 2.47, F70 2.49, F71 2.49, F65 2.49, F43 2.50, F63 2.50, F44 2.50"}, "bonds_that_tie_it_to_the_surface_Å": {"Sr21": [2.47, 2.49, 2.49, 2.49, 2.5, 2.5, 2.5]}, "bader_charges_e": {"Sr21": 1.72}, "gap_eV": {"r²SCAN+rVV10": 7.2, "HSE06-D3(BJ)": 8.32}, "band_edges_from_the_vacuum_eV": {"r²SCAN+rVV10": {"highest_filled": -8.15, "lowest_empty": -0.95}, "HSE06-D3(BJ)": {"highest_filled": -9.22, "lowest_empty": -0.9}}, "dipole_e_Å": 0.0, "positions_Å": "Sr21 10.19 3.53 13.45; F43 10.19 1.17 12.61; F44 12.23 4.70 12.61; F45 10.19 3.53 10.98; F63 8.15 4.70 12.61; F65 12.23 2.35 14.26; F70 10.19 5.88 14.25; F71 8.15 2.35 14.26"}, {"state": "the surface with 1 PEt₃ on its Sr atom", "formula": "Sr₂₇PC₆H₁₅F₅₄", "other_starts_relaxed_by_dft_lie_higher_by_eV": [0.06, 0.19], "bonded_neighbours_Å": {"Sr21": "F44 2.51, F43 2.51, F63 2.51, F71 2.53, F65 2.53, F70 2.53, F45 2.54, P82 3.21"}, "bonds_that_tie_it_to_the_surface_Å": {"Sr21": [2.51, 2.51, 2.51, 2.53, 2.53, 2.53, 2.54]}, "ligands'_bonds_to_metal_atoms_Å": ["PEt₃: P82–Sr21 3.21"], "rise_from_its_starting_place_Å": 0.07, "bader_charges_e": {"Sr21": 1.7, "P82": 1.56, "sum over the ligands": 0.04}, "gap_eV": {"r²SCAN+rVV10": 4.89, "HSE06-D3(BJ)": 5.33}, "dipole_e_Å": 0.34}, {"state": "PEt₃", "formula": "PC₆H₁₅", "other_starts_relaxed_by_dft_lie_higher_by_eV": [0.1], "bader_charges_e": {"P1": 1.51}}, {"state": "the surface without its Sr atom and 2 F", "formula": "Sr₂₆F₅₂", "other_starts_relaxed_by_dft_lie_higher_by_eV": [0.28, 0.48], "bonded_neighbours_Å": {"F62": "Sr20 2.35, Sr19 2.44, Sr18 2.46", "F42": "Sr26 2.36, Sr23 2.44, Sr8 2.46", "F43": "Sr21 2.41, Sr24 2.41, Sr9 2.51", "F44": "Sr9 2.38, Sr18 2.38, Sr8 2.38", "F68": "Sr19 2.34, Sr23 2.34", "Sr20": "F62 2.35, F50 2.39, F51 2.41, F69 2.43, F52 2.46, F65 2.49", "Sr26": "F42 2.36, F50 2.38, F53 2.41, F63 2.43, F56 2.46, F65 2.48", "Sr24": "F58 2.36, F61 2.40, F43 2.41, F67 2.44, F56 2.46, F64 2.47"}, "gap_eV": {"r²SCAN+rVV10": 5.98, "HSE06-D3(BJ)": 7.01}, "dipole_e_Å": 0.24, "positions_Å": "Sr20 8.00 7.05 13.36; Sr24 8.29 14.25 13.37; Sr26 6.03 10.44 13.36; F42 4.12 11.61 12.62; F43 6.28 15.40 12.67; F44 10.20 3.54 10.73; F62 8.04 4.81 12.62; F68 7.66 2.07 14.63"}, {"state": "SrF₂(PEt₃)₂", "formula": "SrP₂C₁₂H₃₀F₂", "other_starts_relaxed_by_dft_lie_higher_by_eV": [0.03], "bonded_neighbours_Å": {"Sr1": "F3 2.18, F2 2.19, P26 3.16, P4 3.20"}, "bader_charges_e": {"Sr1": 1.63, "F2": -0.86, "F3": -0.85, "P4": 1.48, "P26": 1.5}, "homo_lumo_gap_eV": {"r²SCAN+rVV10": 5.11, "HSE06-D3(BJ)": 5.63}, "positions_Å": "Sr1 7.74 9.22 9.06; F2 7.93 9.64 6.92; F3 6.12 9.06 10.51; P4 9.30 8.24 11.68; C5 7.95 7.33 12.55; C6 8.02 7.23 14.06; C7 10.82 7.31 12.15; C8 12.09 7.89 11.53; C9 9.49 9.77 12.70; C10 8.28 10.70 12.61; H11 7.02 7.81 12.21; H12 7.94 6.33 12.09; H13 7.95 8.21 14.53; H14 7.19 6.63 14.44; H15 8.94 6.76 14.41; H16 10.90 7.28 13.24; H17 10.67 6.28 11.81; H18 12.96 7.29 11.80; H19 12.27 8.91 11.88; H20 12.02 7.92 10.44; H21 9.69 9.49 13.73; H22 10.38 10.29 12.33; H23 7.35 10.19 12.86; H24 8.39 11.55 13.29; H25 8.16 11.10 11.60; P26 9.77 11.64 8.90; C27 10.29 13.03 10.00; C28 11.32 14.00 9.44; C29 11.38 10.83 8.46; C30 11.16 9.48 7.79; C31 9.32 12.45 7.32; C32 8.08 13.33 7.44; H33 9.38 13.55 10.29; H34 10.66 12.56 10.92; H35 10.94 14.51 8.55; H36 11.56 14.77 10.17; H37 12.25 13.50 9.17; H38 11.95 11.50 7.81; H39 11.95 10.72 9.38; H40 12.10 9.07 7.42; H41 10.46 9.54 6.95; H42 10.75 8.76 8.50; H43 10.17 13.02 6.93; H44 9.11 11.62 6.63; H45 8.23 14.16 8.13; H46 7.80 13.75 6.48; H47 7.22 12.75 7.80"}, {"state": "SrF₂", "formula": "SrF₂", "bonded_neighbours_Å": {"Sr1": "F3 2.11, F2 2.11"}, "bader_charges_e": {"Sr1": 1.68, "F3": -0.84}}]}, "run_times": ["r²SCAN+rVV10 relaxation in our DFT code, with the learned potential PET-MAD choosing the steps, 10 runs (78 to 103 atoms): 25 to 104 s each on 16 vCPUs (AMD EPYC, AMD EPYC 9755).", "r²SCAN+rVV10 single point in our DFT code, with a search for lower electronic states, 10 runs (78 to 103 atoms): 33 to 86 s each on 16 vCPUs (AMD EPYC, Intel Xeon).", "search for low forms with the learned potential PET-MAD and D3(BJ), 6 runs (78 to 103 atoms): 1,191 to 2,594 s each on 16 vCPUs (AMD EPYC, Intel Xeon).", "search for low forms with the learned potential PET-MAD and D3(BJ) (81 atoms): 1,567 s on 32 vCPUs (AMD EPYC).", "rev-vdW-DF2 single point in our DFT code, with a search for lower electronic states, 4 runs (78 to 103 atoms): 29 to 50 s each on 16 vCPUs (AMD EPYC).", "RPBE single point in our DFT code, with a search for lower electronic states, 4 runs (78 to 103 atoms): 20 to 75 s each on 16 vCPUs (AMD EPYC, Intel Xeon Platinum 8375C).", "HSE06-D3(BJ) single point in our DFT code, with a search for lower electronic states, 3 runs (78 to 81 atoms): 13 to 14 s each on one H200.", "ωB97M-V single point in our DFT code, with a search for lower electronic states, 2 runs (78 to 81 atoms): 20 to 23 s each on one H200.", "HSE06-D3(BJ) single point in our DFT code, with a search for lower electronic states (103 atoms): 14 s on one H100.", "ωB97M-V single point in our DFT code, with a search for lower electronic states, 2 runs (78 to 103 atoms): 22 to 43 s each on one H100.", "search for a molecule's low forms with the learned potential OrbMol-v2, 3 runs (3 to 47 atoms): 8 to 299 s each on 8 vCPUs (AMD EPYC, Intel Xeon).", "r²SCAN+rVV10 relaxation of a molecule in our DFT code, with the learned potential OrbMol-v2 choosing the steps, 5 runs (3 to 47 atoms): 28 to 107 s each on 16 vCPUs (AMD EPYC, Intel Xeon).", "r²SCAN+rVV10 single point of a molecule in our DFT code, with a search for lower electronic states, 3 runs (3 to 22 atoms): 29 to 63 s each on 8 vCPUs (AMD EPYC).", "rev-vdW-DF2 single point of a molecule in our DFT code, with a search for lower electronic states, 2 runs (3 to 22 atoms): 26 to 40 s each on 8 vCPUs (AMD EPYC).", "RPBE single point of a molecule in our DFT code, with a search for lower electronic states, 2 runs (3 to 22 atoms): 10 to 18 s each on 8 vCPUs (AMD EPYC).", "HSE06-D3(BJ) single point of a molecule in our DFT code, with a search for lower electronic states (22 atoms): 15 s on one H200.", "ωB97M-V single point of a molecule in our DFT code, with a search for lower electronic states (22 atoms): 21 s on one H200.", "r²SCAN+rVV10 single point of a molecule in our DFT code, with a search for lower electronic states, 2 runs (47 atoms): 128 to 160 s each on 16 vCPUs (AMD EPYC 9755, Intel Xeon 6975P-C).", "rev-vdW-DF2 single point of a molecule in our DFT code, with a search for lower electronic states (47 atoms): 83 s on 16 vCPUs (Intel Xeon 6975P-C).", "RPBE single point of a molecule in our DFT code, with a search for lower electronic states (47 atoms): 91 s on 16 vCPUs (Intel Xeon 6975P-C).", "HSE06-D3(BJ) single point of a molecule in our DFT code, with a search for lower electronic states (47 atoms): 17 s on one H100.", "ωB97M-V single point of a molecule in our DFT code, with a search for lower electronic states (47 atoms): 35 s on one H100.", "HSE06-D3(BJ) single point of a molecule in our DFT code, with a search for lower electronic states (3 atoms): 25 s on 8 vCPUs (AMD EPYC).", "ωB97M-V single point of a molecule in our DFT code, with a search for lower electronic states (3 atoms): 75 s on 8 vCPUs (AMD EPYC).", "r²SCAN+rVV10 single point of the bulk crystal in our DFT code, with a search for lower electronic states (3 atoms): 4 s on 16 vCPUs (AMD EPYC).", "rev-vdW-DF2 single point of the bulk crystal in our DFT code, with a search for lower electronic states (3 atoms): 4 s on 16 vCPUs (AMD EPYC).", "RPBE single point of the bulk crystal in our DFT code, with a search for lower electronic states (3 atoms): 3 s on 16 vCPUs (AMD EPYC).", "HSE06-D3(BJ) single point of the bulk crystal in our DFT code, with a search for lower electronic states (3 atoms): 30 s on 16 vCPUs (AMD EPYC).", "ωB97M-V single point of the bulk crystal in our DFT code, with a search for lower electronic states (3 atoms): 18 s on one H200."]}